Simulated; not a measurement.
{"formula": "Cs2HI", "space_group": "R-3m", "property": "refractive index and optical absorption", "method": {"name": "r²SCAN+rVV10 by independent particles, moved to HSE06's gap, without excitons, local fields, phonons or spin–orbit coupling", "program": "dft", "known_error": "In our tests on 54 crystals with direct gaps over 1.2 eV, it missed the refractive index measured below the gap by 3% on average, while Abbe numbers were about a quarter too high, and absorption near the edge was often only half the measured."}, "notes": ["If p, d or f levels of I form a band edge, spin–orbit coupling mixes them, which can shrink the spread between polarisations.", "The onsets share the error of HSE06's gap. In our tests on 150 semiconductors to which it gave 1 to 4 eV, HSE06 missed the measured gap by 0.3 eV on average, and was up to about 1 eV too narrow in ionic ones.", "Coordinates of k are in the reciprocal axes of the conventional cell.", "The remaining notes are on the crystal's structure and ground state.", "The gap in r²SCAN+rVV10 is typically 20 to 30% too narrow, by our tests."], "values": {"refractive_index_at_long_wavelengths": 1.71, "electronic_permittivity": 2.93, "refractive_index_at_589_nm": 1.75, "refractive_index_at_589_nm_by_polarisation": {"across c": 1.74, "along c": 1.77}, "birefringence_at_long_wavelengths": 0.025, "birefringence_at_589_nm": 0.029, "abbe_number": 23, "onset_of_direct_absorption_at_1_per_μm_eV": 4.08, "onset_above_band_gap_eV": 0.11, "onset_of_direct_absorption_at_10_per_μm_eV": 4.49, "direct_absorption_at_589_nm_per_μm": 0, "efficiency_of_an_ideal_solar_cell_0.5_μm_thick_by_direct_absorption_percent": 0.0}, "structure": {"cell": {"a": 4.915, "c": 24.616}, "sites": [["Cs", "6c", 0, 0, 0.2673], ["H", "3a", 0, 0, 0], ["I", "3b", 0, 0, 0.5]], "relaxed_in": "r²SCAN+rVV10", "starting_structure": "a calculated one from the Alexandria database"}, "ground_state": {"method": "r²SCAN+rVV10", "program": "dft", "energy_above_hull_meV_per_atom": 56, "magnetic_order": "none"}, "notes_on_the_results": {"notes": ["Every transition is moved up by 0.70 eV, which makes the least direct gap 4.03 eV, as in HSE06. The band gap in HSE06 is 3.96 eV, and without phonons nothing is absorbed between the two.", "The transition across r²SCAN+rVV10's least direct gap, at the zone-boundary point k = (0, 0, 1.5), is allowed: its Kane energy 2|p|²/m is 1.52 eV, as a mean over polarisations (0.00 across c and 4.6 along c).", "Some polarisation reaches 1 per μm at 4.04 eV, and at 4.28 eV all of them do, a spread of 0.25 eV. By axis, it is first reached at 4.28 eV across c and 4.04 eV along c.", "Up to 11 eV, the mean ε₂, smoothed by 0.1 eV, has peaks of 4.5 at 6.5 eV, 3.1 at 7.7 eV and 3.4 at 9.2 eV."]}, "run_times": {"this_property": ["HSE06 single point with band energies (4 atoms, 32 k-points, bands at 3 k-points): 10 s on 16 vCPUs (Intel Xeon).", "r²SCAN+rVV10 single point with independent-particle optics (4 atoms, 108 k-points, 47 bands, k·p interpolation between the k-points): 16 s on 4 vCPUs (Intel Xeon).", "r²SCAN+rVV10 single point with independent-particle optics (4 atoms, 108 k-points, 1 k-point for the optics, 12 empty bands): 16 s on 4 vCPUs (Intel Xeon).", "Together these used 4.8 vCPU-minutes."]}}